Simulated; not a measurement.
{"formula": "AgNb(PO4)2", "space_group": "C2/m", "property": "point defect", "of": {"defect": "interstitial H"}, "method": {"name": "r²SCAN supercell at one k-point, searched from several starting structures in PBEsol, corrected for its size, and set against HSE06's band edges", "program": "VASP 6.6.1, with our DFT code for the band edges and the permittivity, and pydefect 0.10.1 for the correction"}, "notes": ["Charges from +1 to −1 were calculated, in a supercell of 48 atoms whose images lie 9.6 Å apart. There, at one mean-value k-point, away from Γ, VASP relaxed twelve defect structures with PBEsol, and then, with r²SCAN, the best at each charge that the defect held. A relaxation stops, often at its first step in the second functional, once it is predicted to gain under 4 meV more in the first or 8 meV in the second, and that gain is counted. One that runs out of steps may have up to 50 meV left. The size correction (after Kumagai and Oba) uses a static permittivity of 7.0 to 11.9 by axis.", "Only its likeliest places were calculated, so a lower one may have been missed. Only the nearest neighbours are listed, so longer bonds may be left out.", "The remaining notes are on the crystal's structure and ground state.", "r²SCAN puts Cu's and Ag's filled d levels too high, so such a compound's gap is typically 0.8 to 1.5 eV too narrow, and can close."], "caution": "Some of these results are doubtful; see the notes after them.", "values": {"stable_charges": null, "transition_levels": null, "formation_energy_with_fermi_level_at_valence_band_top_eV": null, "formation_energy_with_fermi_level_in_mid_gap_eV": null}, "structure": {"cell": {"a": 8.635, "b": 5.275, "c": 8.038, "beta": 98.95}, "sites": [["Ag", "2a", 0, 0, 0], ["Nb", "2c", 0, 0, 0.5], ["P", "4i", 0.3177, 0, 0.2892], ["O", "4i", 0.1997, 0, 0.4176], ["O", "4i", 0.2401, 0, 0.1112], ["O", "8j", 0.076, 0.2647, 0.6672]], "relaxed_in": "r²SCAN", "starting_structure": "a calculated one from the Alexandria database"}, "ground_state": {"method": "r²SCAN", "program": "our DFT code", "energy_above_hull_meV_per_atom": 16, "magnetic_order": "none"}, "notes_on_the_results": {"notes": ["The band edges are HSE06's, by our DFT code, 3.0 eV apart. Aligned by the mean electrostatic potential, HSE06's valence-band top lies 0.82 eV below r²SCAN's, and its conduction-band bottom 0.36 eV above r²SCAN's, whose gap is 1.81 eV with the supercell's settings. Unless it is said below, a deep level stays put while those edges move, so its depth changes by that edge's shift.", "The defect's levels aren't settled, since at a charge of +1 and 0 the whole cell rearranged. Started from the same rearrangement, the perfect supercell gains nothing that matters in PBEsol, so the rearrangement is the defect's own, and reaches too far for this cell.", "The study goes on without counting those runs of the defect, so none of the numbers below is settled. As the Fermi level rises through the gap, the defect's charge goes from +1 to 0, then −1. (+1/0) lies 2.03 eV above the valence-band top and 0.97 eV below the conduction-band bottom: its electron traps itself on a single Nb (one with 6 O neighbours). That comes from the closed shell's own orbital, counted from the band edge, which avoids the self-interaction that spreads such a carrier. This level moves with that edge, so HSE06's shift is no part of its depth. (0/−1) isn't settled: it comes out 2.73 eV above the valence-band top and 0.26 eV below the conduction-band bottom, but would move towards the trapped electron's level by as much as that one is too deep. The crossing (+1/−1) doesn't depend on that, and lies 2.38 eV above the valence-band top.", "At a charge of +1, it has 1 O at 0.99 Å. At a charge of −1, it has 2 Ag at 1.70 to 1.78 Å, and one Ag atom has moved 1.6 Å towards it. At a charge of 0 the defect has the trapped electron. 79% of its orbital is on one Nb. The Nb's 6 bonds to O, of 1.92 to 2.29 Å, change by between −0.02 and +0.09 Å.", "Formation energy, not settled: 1.02 eV with the Fermi level in mid-gap (−0.47 eV at the valence-band top and 1.30 eV at the conduction-band bottom), under the conditions of growth that favour the defect most, with a chemical potential, counted from the element at 0 K, of −0.93 eV for H, in equilibrium with elemental Ag, solid AgPO₃ from the Materials Project, solid NbO(PO₄) from the Materials Project, solid Ag₂Nb₂(P₂O₇)₃ (structure by analogy) and solid H₃PO₄ from the Materials Project. Steam and other gaseous compounds are counted only as solids at 0 K, so in a crystal that hydrogen reduces easily the true energy is higher. Where the energy is below zero, the defect would form until it had moved the Fermi level. These energies put the crystal 16 meV per atom above its competing phases of other formulas, which is within the functional's error, so it is taken as level with them, which narrows the chemical potentials' range or fixes them. From H₂ gas at 1000 K and 1 bar, whatever else that would form, H⁺ costs −0.69 eV with the Fermi level at the valence-band top.", "At a charge of 0 the defect can capture a hole from the valence-band top, which frees 2.03 eV. Its luminescence isn't settled, since its levels aren't, so these numbers are only for information. The atoms then move, by 2.2 amu^½ Å in mass-weighted distance, and give 0.83 eV to phonons, so the emission peaks at 1.20 eV. Of that relaxation, 0.40 eV is the correction for the cell's size, mostly for the ions' polarisation beyond it. The motion and its forces are only those within the cell. By the forces that set off that motion, the phonons' mean energy is 108 meV, and so the Huang–Rhys factor is 7.7. That makes the band 0.70 eV wide at half its height in the cold, and 0.71 eV at 300 K. The two states' parabolas cross 0.44 eV up, which is the classical barrier to capture without light. Any error in HSE06's gap passes into these energies.", "At a charge of +1, 0 and −1 at least one starting structure didn't settle, or rearranged the whole cell, and is left out.", "These further numbers aren't settled. States at a charge of +1 and 0 aren't counted, since the whole cell rearranged. If they are counted, then by r²SCAN's own states, at +1, 0 and −1, without the trapped one, (+1/−1) lies 0.07 eV below the conduction-band bottom, and the uncounted state at a charge of 0 misses being stable by 0.09 eV. The formation energy in mid-gap is then −0.06 eV, under the conditions of growth that favour the defect most. From H₂ gas at 1000 K and 1 bar, the state at a charge of +1 in which the whole cell rearranged costs −1.77 eV with the Fermi level at the valence-band top."], "on_the_method": {"known_error": "This sort of defect wasn't checked systematically, but donors' levels deeper than 0.1 eV were 0.4 eV from measured ones on average, and anion vacancies' 0.6 eV; formation energies were 0.5 eV off for Schottky and Frenkel pairs, nearly all in halides, and a like calculation of neutral oxygen vacancies was 0.8 eV off."}}, "run_times": {"this_property": ["Our DFT code, r²SCAN single point (12 atoms, 63 k-points): 8 s on 4 vCPUs (Intel Xeon).", "Our DFT code, HSE06 single point with band energies (12 atoms, 63 k-points, bands at 5 k-points): 1.8 min on 16 vCPUs (Intel Xeon).", "Our DFT code, r²SCAN single point with band energies (12 atoms, 108 k-points, bands at 4 k-points): 8 s on 4 vCPUs (Intel Xeon).", "Our DFT code, r²SCAN DFPT Γ-point phonons, permittivity and Born charges with their ground state (12 atoms, 96 k-points, further k-points of its own for the field's response): 28 s on 16 vCPUs (AMD EPYC).", "pydefect, finite-size charge corrections, 17 runs: 2 to 3 s each on 4 vCPUs, summing to 37 s.", "Its runs, timed or not, include those on the perfect crystal, and any on an element, but not those behind its hull of competing phases."]}}